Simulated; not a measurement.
{"formula": "C6H4N4S", "space_group": "Pbcn", "property": "spin–orbit splittings at the band edges", "method": {"name": "r²SCAN with spin–orbit coupling", "program": "dft", "known_error": "In our tests on 11 semiconductors with no atom heavier than tellurium, r²SCAN's split-off energies were typically 5% under the measured ones (in Carrier and Wei, arXiv:cond-mat/0403409), while its gaps are usually too narrow, and its spin splittings have had only one test against measurement (Sakano et al., arXiv:1205.3005)."}, "notes": ["The bands, and so the gap, were made self-consistent with spin–orbit coupling, with no atom moved.", "The crystal has an inversion, which with time reversal keeps every level twofold, so no band's spins are split.", "Coordinates of k are in the reciprocal axes of the conventional cell.", "The remaining notes are on the crystal's structure and ground state.", "In a crystal of molecules, the gap in r²SCAN+rVV10 was typically 35 to 45% narrower than by G₀W₀ in our tests."], "values": {"r²SCAN_gap_without_the_coupling_eV": 2.35, "r²SCAN_gap_with_the_coupling_eV": 2.35, "valence_top_at": "near k = (0.46, 0, 0)", "conduction_bottom_at": "zone-boundary point k = (0.5, 0.5, 0)", "valence_spin_splitting_meV": 0, "valence_spin_splitting_coefficient_α_eV_Å": 0, "conduction_spin_splitting_meV": 0, "conduction_spin_splitting_coefficient_α_eV_Å": 0}, "structure": {"cell": {"a": 3.817, "b": 13.529, "c": 12.677}, "sites": [["C", "8d", 0.0829, 0.0691, 0.1981], ["C", "8d", 0.1496, 0.1637, 0.1616], ["C", "8d", 0.1758, 0.0145, 0.6404], ["H", "8d", 0.0742, 0.3587, 0.5251], ["H", "8d", 0.1234, 0.2369, 0.5623], ["N", "8d", 0.2001, 0.3081, 0.5707], ["N", "8d", 0.2449, 0.417, 0.0903], ["S", "4c", 0, 0.2532, 0.25]], "relaxed_in": "r²SCAN+rVV10", "starting_structure": "a measured one from the Crystallography Open Database"}, "ground_state": {"method": "r²SCAN+rVV10", "program": "dft", "energy_above_hull_meV_per_atom": 251, "magnetic_order": "none"}, "notes_on_the_results": {"notes": ["Without the coupling, neither edge is a threefold level that lies clear of the other bands, so no split-off energy is given."]}, "run_times": {"this_property": ["r²SCAN single point, 2 runs (60 atoms): 6 s (20 k-points) and 20 s (56 k-points) on 16 vCPUs.", "r²SCAN single point with band energies, 3 runs (60 atoms, 20 k-points): from 9 s (bands at 26 k-points) to 23 s (bands at 66 k-points) on 16 vCPUs (AMD EPYC), summing to 41 s.", "r²SCAN+SOC single point with band energies (60 atoms, 20 k-points, with a search for the band edges over many further k-points): 23 s on 16 vCPUs (AMD EPYC).", "Together these used 24 vCPU-minutes."]}}